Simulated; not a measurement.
{"formula": "MgTiIrAl", "space_group": "F-43m", "property": "point defect", "of": {"defect": "B on Al's site"}, "method": {"name": "HSE06 supercell at one k-point, with the atoms held where r²SCAN left them after a search in PBEsol, and corrected for its size", "program": "VASP 6.6.1, with our DFT code for the band gap and the permittivities, and pydefect 0.10.1 for the correction"}, "notes": ["An electron that might trap itself beside it wasn't sought. Only the nearest neighbours are listed, so longer bonds may be left out.", "The remaining notes are on the crystal's structure and ground state.", "In an intermetallic compound, boride, carbide or silicide of a transition metal, the gap in r²SCAN can be too wide as well as too narrow."], "caution": "Some of these results are doubtful; see the notes after them.", "structure": {"cell": {"a": 6.215}, "sites": [["Mg", "4a", 0, 0, 0], ["Ti", "4c", 0.25, 0.25, 0.25], ["Ir", "4b", 0.5, 0.5, 0.5], ["Al", "4d", 0.75, 0.75, 0.75]], "relaxed_in": "r²SCAN", "starting_structure": "a calculated one from the Open Quantum Materials Database"}, "values": {"host_band_gap_eV": 1.62, "stable_charges": [0, -1, -2], "transition_levels": [{"charges": "0/-1", "above_valence_band_eV": 1.09, "below_conduction_band_eV": 0.54}, {"charges": "-1/-2", "above_valence_band_eV": 1.31, "below_conduction_band_eV": 0.32}]}, "ground_state": {"method": "r²SCAN", "program": "our DFT code", "energy_above_hull_meV_per_atom": 7, "magnetic_order": "none"}, "notes_on_the_results": {"notes": ["Charges from +2 to −2 were calculated, in a supercell of 52 atoms whose images lie 9.8 Å apart. There, at one mean-value k-point, away from Γ, VASP relaxed 18 defect structures with PBEsol, and then, with r²SCAN, the best at each charge that the defect held. A relaxation stops, often at its first step in the second functional, once it is predicted to gain under 4 meV more in the first or 8 meV in the second, and that gain is counted. One that runs out of steps may have up to 50 meV left. The size correction (after Kumagai and Oba) uses a static permittivity of 36.", "VASP then ran HSE06 on three of the defect's structures and on the perfect cell, with the atoms held. Those are the states that were stable in r²SCAN or might become so, and the hybrid hasn't tested any other charge. The valence-band top is the perfect cell's highest level, moved by r²SCAN's step from its k-point to the true top, and the gap of 1.6 eV is HSE06's by our DFT code. These values leave out spin–orbit coupling, which narrows the ground state's gap by 0.07 eV.", "As the Fermi level rises through the gap, the defect's charge goes from 0 to −1, then −2. (0/−1) lies 1.09 eV above the valence-band top and 0.54 eV below the conduction-band bottom. (−1/−2) lies 1.31 eV above the valence-band top and 0.32 eV below the conduction-band bottom. No positive state was found to be stable in the gap.", "Counting from the valence-band top, the study from r²SCAN's energies, in the same gap, has (0/−1) at 1.11 eV; (−1/−2) at 1.27 eV.", "At a charge of 0, it has 2 Ir at 2.34 Å, 4 Mg at 2.38 to 2.60 Å and 5 Ti at 2.62 to 3.19 Å, where Al had 4 Mg at 2.69 Å, 4 Ir at 2.69 Å and 6 Ti at 3.11 Å (of which 1 Ti is now 3.70 Å away and 2 Ir are now 3.02 Å away), and lies 0.5 Å off the site. At a charge of −1, with one unpaired electron and 63% of the atoms' spin on two Ti, it has 2 Ir at 2.22 Å, 4 Mg at 2.28 to 2.54 Å and 4 Ti at 2.34 to 3.29 Å, where Al had 4 Mg at 2.69 Å, 4 Ir at 2.69 Å and 6 Ti at 3.11 Å (of which 2 Ti are now 3.32 to 4.19 Å away and 2 Ir are now 3.36 Å away), and lies 0.9 Å off the site, and 2 Mg atoms have moved 0.8 Å towards the defect's site. At a charge of −2, it has 2 Ir at 2.23 Å, 4 Mg at 2.24 to 2.50 Å and 1 Ti at 2.26 Å, where Al had 4 Mg at 2.69 Å, 4 Ir at 2.69 Å and 6 Ti at 3.11 Å (of which 5 Ti are now 3.33 to 4.33 Å away and 2 Ir are now 3.45 to 3.48 Å away), and lies 1.0 Å off the site, and 2 Mg atoms have moved 0.9 Å towards the defect's site.", "The charge −1 is stable by only 0.11 eV, which is within this method's error, so it may not be stable at all."], "on_the_method": {"known_error": "This sort of defect wasn't checked systematically, but donors' levels deeper than 0.1 eV were 0.3 eV from measured ones on average, and anion vacancies' 0.5 eV."}}, "run_times": {"this_property": ["Our DFT code, r²SCAN single point (4 atoms, 6×6×6 k-mesh): 4 s on 4 vCPUs (Intel Xeon).", "Our DFT code, HSE06 single point with band energies (4 atoms, 6×6×6 k-mesh, bands at 2 k-points): 13 s on 16 vCPUs (Intel Xeon).", "Our DFT code, r²SCAN single point with band energies (4 atoms, 7×7×7 k-mesh, bands at 4 k-points): 5 s on 4 vCPUs (Intel Xeon).", "Our DFT code, r²SCAN DFPT Γ-point phonons, permittivity and Born charges with their ground state (4 atoms, 7×7×7 k-mesh, further k-points of its own for the field's response): 17 s on 4 vCPUs (Intel Xeon).", "pydefect, finite-size charge corrections, 18 runs: 2 to 3 s each on 4 vCPUs, summing to 39 s.", "Its runs, timed or not, include those on the perfect crystal, and the semilocal search for the defect's structures."]}}